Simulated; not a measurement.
{"fragment": "CH4", "formula": "CH4", "face": "Mo₅Si₃(110)", "about": "Part of a network of reactions for the thermal atomic layer deposition of Mo5Si3 on itself. The slab was cut from the crystal at rev-vdW-DF2's lattice (a = 9.661, c = 4.905 Å), and is 6.8 Å thick, with its lowest 39% of atoms held and Si outermost. In rev-vdW-DF2 it had the lowest surface energy of 18 endings of 3 low-index faces that aren't polar, each in its smallest cell, at chemical potentials midway between those of the film's equilibria with its two neighbouring solids. In rev-vdW-DF2's tests of this slab with Cl, CO and an adatom, a finer k-mesh than the energies' moved an energy of adsorption by up to 0.01 eV (0.7%), a wider cell (where the site was the same) by 0.010 eV (0.5%), and more held layers by 0.11 eV (5.8%), where the percentages are of those energies' mean size.", "method": "Plane-wave PAW DFT. rev-vdW-DF2 made the structures and vibrations, from starts that learned potentials proposed, and r²SCAN+rVV10, optB88-vdW and RPBE are single points on those structures. optB88-vdW is close kin to rev-vdW-DF2, so their agreement shows little, and RPBE has no dispersion, so it binds large fragments too weakly. A star marks what is adsorbed. Each fragment is alone in its cell on a clean face, where a film that grows is crowded and rough. Energies are electronic, with no zero-point energy unless they say so. The slab is Mo30Si24, with its lowest 21 atoms held, in a cell of 1.01 nm² by 25 Å, with a dipole correction. Its k-mesh is 2×2 shifted for structures and 3×3 for energies, which are extrapolated from a Gaussian smearing of 0.2 eV. Each energy had a search for lower electronic states. rev-vdW-DF2's also tested for a magnet, and the other methods have spin only where it found one. Free molecules and solids were relaxed in rev-vdW-DF2 too, in cells and meshes of their own, and each method has one cutoff for them and the slab. Atoms count as bonded within 1.22 times the sum of their covalent radii plus 0.1 Å, and hollows of different stacking aren't told apart. Wavenumbers are with the slab held still, so by the reduced mass the stretch of a bond to one of its atoms is too low, by up to about half where that atom is much the lighter.", "search": "The learned potential PET-MAD relaxed 32 starts, which were made by docking it at random sites. It then tried 16 changes to the lowest. Another learned potential relaxed 96 more starts. DFT relaxed 5 of the proposed structures.", "known_errors": ["Against 9 binding energies of H, O and small molecules on Ru, Rh and Ir, derived from measurements, the mean absolute error was 0.33 eV (29% of the mean size) in rev-vdW-DF2, 0.49 (43%) in r²SCAN+rVV10, 0.33 (29%) in optB88-vdW and 0.29 (25%) in RPBE. In rev-vdW-DF2, all of them were too strong. RPBE's error is mostly that of NH₃ and two alkanes, which it binds too weakly or not at all. In rev-vdW-DF2, 7 differences between them of over 0.2 eV (0.61 on average) were 25% off, and 100% had the right sign. So rev-vdW-DF2 missed our pass mark (0.2 eV and 25%, with differences under 50% off and 85% right in sign). Trends between faces are barely tested. No measured case had a halogen, a precursor or a large ligand, or was on Mo or a compound.", "A random 75 early fragments were searched again, about three times as hard and from another seed. In rev-vdW-DF2 that found a state over 0.1 eV lower (3% of a mean formation energy) in 6 of them, by at most 0.8 eV. The larger ones among them had had about 50 to 65 starts on PET-MAD, where later ones have 112."], "adsorption_energy_eV": {"reaction": "CH4(g) → CH4*", "rev-vdW-DF2": -0.15, "r²SCAN+rVV10": -0.16, "optB88-vdW": -0.19, "RPBE": 0.06, "range": "0.25 eV, 179% of their mean size (0.04 eV without RPBE)", "signs": "differ, but only by RPBE's"}, "desorption": {"about": "Whole, by detailed balance with an ideal gas, assuming that every collision sticks with no barrier, on 15 sites a nm². It may react sooner. The adsorbate's atoms vibrate harmonically on a rigid slab, with imaginary modes and those under 50 cm⁻¹ raised to that, which understates the entropy of what is loosely bound.", "°C": [200, 300, 400], "rev-vdW-DF2_zero_point_change_on_adsorbing_eV": 0.02, "free_energy_of_adsorption_at_10_Pa_eV": {"rev-vdW-DF2": [0.64, 0.79, 0.94], "r²SCAN+rVV10": [0.63, 0.78, 0.93], "optB88-vdW": [0.6, 0.75, 0.9]}, "log10_rate_constant_per_s": {"rev-vdW-DF2": [11.1, 11.2, 11.2], "r²SCAN+rVV10": [11.1, 11.1, 11.2], "optB88-vdW": [10.7, 10.9, 10.9], "range": [0.4, 0.3, 0.3]}, "unbound_at_this_structure_or_too_weakly_bound_for_a_rate_in": ["RPBE"]}, "in_rev-vdW-DF2": {"bonded": "no bond to the slab", "bonds_to_the_slab_Å": "none, and the nearest contact is 3.49 Å", "own_bonds_Å": {"C1–H2": 1.1, "C1–H3": 1.1, "C1–H4": 1.1, "C1–H5": 1.1}, "bader_charge_e": -0.03, "bader_charges_e": {"C1": -0.01, "H2": -0.01, "H3": -0.01, "H4": -0.01, "H5": 0.0}, "work_function_eV": {"clean": 4.92, "with_it": 4.9}, "largest_move_of_a_slab_atom_Å": 0.01, "wavenumbers_cm-1": "16i 21 44 70 76 95 1283 1286 1287 1500 1502 2940 3040 3046 3055", "structure_Å": "C1 0.00 0.00 2.89; H2 -0.26 -0.98 2.47; H3 -0.78 0.72 2.63; H4 0.96 0.33 2.47; H5 0.08 -0.08 3.98"}, "run_times": ["a search for a fragment's poses with the learned potential PET-MAD (59 atoms): 94 s on 16 vCPUs (AMD EPYC).", "relaxations with a learned potential, and not DFT (59 atoms): 6 s on one shared H100.", "rev-vdW-DF2 relaxation of a slab, 6 runs (54 to 59 atoms): 20 to 388 s each on 16 vCPUs (AMD EPYC, Intel Xeon).", "rev-vdW-DF2 single point on a slab, with a search for lower electronic states, 3 runs (54 to 59 atoms): 17 to 328 s each on 16 vCPUs (AMD EPYC, Intel Xeon).", "r²SCAN+rVV10 single point on a slab, with a search for lower electronic states, 2 runs (54 to 59 atoms): 51 to 141 s each on 16 vCPUs (AMD EPYC).", "optB88-vdW single point on a slab, with a search for lower electronic states, 2 runs (54 to 59 atoms): 30 to 41 s each on 16 vCPUs (AMD EPYC, Intel Xeon).", "RPBE single point on a slab, with a search for lower electronic states, 2 runs (54 to 59 atoms): 23 to 41 s each on 16 vCPUs (AMD EPYC, Intel Xeon).", "rev-vdW-DF2 force constants of an adsorbate by finite differences in the DFT code (59 atoms): 950 s on 16 vCPUs (Intel Xeon)."]}